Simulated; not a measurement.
{"formula": "YWN3", "space_group": "P2_1/m", "property": "relaxed structure and formation energy", "method": {"name": "r²SCAN", "program": "our DFT code", "known_error": "On compounds other than oxides and halides in our tests, it missed measured formation enthalpies by 0.06 eV per atom and volumes by 1.6% on average. Its competing phases and elements may have used any of our builds. Put on one zero, their energies agreed within 0.13 meV per atom in nine of ten, but about one magnetic run in fifty ended in another state."}, "notes": ["A learned potential took the relaxation's first steps, and DFT finished it. No distortion of lower symmetry was looked for, except any that an order of spins or orbitals brings, so the crystal may be unstable against one.", "The values with spin–orbit coupling rest on a further run, with no atom moved. All the others leave it out. In our tests on six compounds, our DFT code and VASP differed by 0.01 eV per atom on average in the coupling's effect on the formation energy.", "The hull is built from a list of measured and predicted phases of these elements, in the same method. Most of those were relaxed by a learned potential and then loosely by DFT, which in a few left the potential's cell as it was.", "In our tests the cohesive energies of 22 transition metals missed by 0.4 eV per atom on average, and a compound carries its elements' errors in proportion.", "A label such as N1 counts that element's sites, in the structure's order.", "The formation energy is relative to hcp Y (ferromagnetic in r²SCAN, unlike the real metal; the moments lower that metal by about 40 meV per Y atom), bcc W and N₂ molecules.", "The relaxed crystal is itself among the listed phases, one from the Materials Project.", "The gap in r²SCAN is typically 20 to 30% too narrow, by our tests."], "values": {"formation_energy_eV_per_atom": -1.187, "energy_above_hull_meV_per_atom": 36, "cohesive_energy_eV_per_atom": 6.48, "band_gap_eV": 1.75, "gap_is_direct": true, "least_direct_gap_eV": 1.75, "density_g_per_cm3": 6.69, "volume_Å3_per_atom": 15.62, "magnetic_order": "none", "formation_energy_with_spin_orbit_eV_per_atom": -1.176, "band_gap_with_spin_orbit_eV": 1.75, "least_direct_gap_with_spin_orbit_eV": 1.75, "dimensions_of_bonding": 3, "is_polar": false, "nearest_neighbours_Å": {"W–N": 1.82, "Y–N": 2.35}, "neighbours": {"Y": "6 N (3 at 2.35, 2 at 2.41 and 1 at 2.43 Å), 1 W at 3.16 Å and 6 Y (2 at 3.63, 2 at 3.66 and 2 at 3.75 Å) [distorted YN₆ trigonal prism; 4 more W at 3.73 to 3.81 Å]", "W": "5 N at 1.82 to 2.17 Å, 1 Y at 3.16 Å and 2 W at 3.29 Å [distorted WN₅ square pyramid]", "N1": "1 W at 1.85 Å and 3 Y at 2.35 Å", "N2": "1 W at 1.82 Å and 3 Y (2 at 2.41 and 1 at 2.43 Å)", "N3": "3 W (2 at 1.96 and 1 at 2.17 Å)"}, "lowest_mixture_of_other_formulas": [{"formula": "W2N3", "space_group": "Cm", "share_of_atoms": 0.5, "formation_energy_eV_per_atom": -0.562, "structure_is_from": "the Materials Project"}, {"formula": "YN", "space_group": "Fm-3m", "share_of_atoms": 0.4, "formation_energy_eV_per_atom": -1.959, "structure_is_from": "the Materials Project"}, {"formula": "N2", "space_group": "Pa-3", "share_of_atoms": 0.1, "formation_energy_eV_per_atom": -0.016, "structure_is_from": "the Materials Project"}], "energy_above_that_mixture_meV_per_atom": -121}, "structure": {"cell": {"a": 5.714, "b": 3.633, "c": 7.924, "beta": 108.28}, "sites": [["Y", "2e", 0.2015, 0.25, 0.3998], ["W", "2e", 0.3847, 0.25, 0.8197], ["N", "2e", 0.0728, 0.25, 0.6539], ["N", "2e", 0.5612, 0.25, 0.6637], ["N", "2e", 0.6324, 0.25, 0.0904]], "relaxed_in": "r²SCAN", "before_relaxation": {"source": "a calculated one from the Materials Project", "space_group": "P2_1/m", "cell": {"a": 5.716, "b": 3.642, "c": 7.935, "beta": 108.26}, "sites": [["Y", "2e", 0.2016, 0.25, 0.3997], ["W", "2e", 0.3845, 0.25, 0.8196], ["N", "2e", 0.0721, 0.25, 0.6535], ["N", "2e", 0.5617, 0.25, 0.6633], ["N", "2e", 0.6329, 0.25, 0.0902]]}}, "notes_on_the_results": {"notes": ["Through its 6 N, Y shares edges with 6 Y and 1 W, and corners with 4 W. Through its 5 N, W shares edges with 1 Y and 2 W, and corners with 4 Y and 2 W (W–N–W 135°).", "The crystal lies 36 meV per atom above another structure of this formula, one from our own calculations in space group Pnma. That structure has a formation energy of −1.223 eV per atom and 14.8 Å³ per atom, and is listed with 20 atoms in its primitive cell. On its own mesh of k-points, that structure's gap is 2.4 eV in r²SCAN.", "No moments survive from a start with parallel spins.", "The band gap is direct, at Γ."]}, "run_times": {"relaxation_and_ground_state": ["The learned potential PET-MAD, first guess at the structure, which DFT may not use (10 atoms): 16 s on 4 vCPUs (Intel Xeon).", "Our DFT code, r²SCAN single point, 3 runs (10 atoms): from 6 s (36 k-points) to 12 s (240 k-points) on 4 vCPUs (AMD EPYC), summing to 26 s.", "Our DFT code, r²SCAN relaxation (10 atoms, 60 k-points, 8 steps): 16 s on 4 vCPUs (AMD EPYC).", "Our DFT code, r²SCAN single point with band energies, 2 runs (10 atoms, 60 k-points): 7 s (bands at 5 k-points) and 10 s (bands at 128 k-points) on 4 vCPUs (AMD EPYC).", "Our DFT code, r²SCAN+SOC single point with band energies (10 atoms, 36 k-points, bands at 14 k-points): 7 s on 16 vCPUs (AMD EPYC).", "Together these used 6.9 vCPU-minutes."]}}